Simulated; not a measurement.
{"formula": "LuVO4", "space_group": "I4_1/amd", "property": "the optical frequencies, with the atoms that move in each", "method": {"name": "lattice dynamics at Γ, starting from the crystal as relaxed in r²SCAN+rVV10", "program": "our DFT code", "run_in": "r²SCAN+rVV10", "as_run": ["Our DFT code calculated the vibrations at Γ from displacements in r²SCAN+rVV10, for the relaxed crystal."], "in_general": "The harmonic frequencies at the zone centre of the primitive cell are calculated in the ground state's own method and magnetic order, for a metal or an insulator. They leave out the longitudinal shift, anharmonicity and the rest of the zone, so they can't show that a crystal is stable. Against 15 or more crystals' measurements, r²SCAN's and HSE06's highest frequency was typically 2 or 3% off, more if soft. Our DFT code gives the force constants, or VASP the forces on displaced atoms, from which our own scripts take them. The scripts impose the crystal's symmetry and the acoustic sum rule, and find the modes."}, "notes": ["Our DFT code calculated the vibrations at Γ from displacements in r²SCAN+rVV10, for the relaxed crystal."], "values": {"lowest_optical_vibration_at_Γ_in_cm⁻¹": 86, "highest_vibration_at_Γ_without_the_longitudinal_shift_in_cm⁻¹": 929}, "structure": {"origin_choice": 2, "cell": {"a": 6.991, "c": 6.203}, "sites": [["Lu", "4a", 0, 0.75, 0.125], ["V", "4b", 0, 0.25, 0.375], ["O", "16h", 0, 0.0626, 0.1994]], "relaxed_in": "r²SCAN+rVV10", "starting_structure": "a measured one from the Crystallography Open Database"}, "notes_on_the_results": {"notes": ["Optical vibrations at Γ in cm⁻¹, each with the element that has the largest share of its kinetic energy: 86 (100% O), 109 (×2, 84% Lu), 116 (97% Lu), 157 (×2, 86% O), 185 (×2, 37% O), 186 (100% O), 193 (50% O), 246 (×2, 93% O), 258 (×2, 49% O), 264 (100% O), 272 (50% O), 316 (×2, 79% O), 356 (100% O), 382 (100% O), 397 (×2, 87% O), 452 (64% O), 457 (100% O), 497 (79% O), 806 (×2, 69% O), 835 (64% O), 849 (70% O), 864 (×2, 72% O), 910 (100% O), 929 (100% O). In a polar crystal these are the transverse frequencies.", "Each element's frequency in cm⁻¹, if one of its atoms moved in every primitive cell, all in step, with the other atoms held, as a root mean square over sites and directions: Lu 136, V 518 and O 511. The root mean square of all the frequencies at Γ, with the three acoustic ones as zero, is 471 cm⁻¹."]}, "run_times": {"this_calculation": ["Our DFT code, r²SCAN+rVV10 finite-difference Γ-point phonons with their ground state (12 atoms, 4×4×4 k-mesh): 25 s on 16 vCPUs (AMD EPYC)."]}}